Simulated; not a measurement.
{"formula": "Yb4(AsO2)2(AsO3)(AsO4)", "space_group": "P1", "property": "Bader charges", "method": {"name": "r²SCAN, with Bader's analysis of the density", "program": "our DFT code", "known_error": "In our tests on over 100 crystals, our DFT code's and VASP's mean charges of an element differed by 0.01 e in the median, and by about 0.3 e at most, in perchlorates, where our DFT code's match a calculation with all the electrons."}, "notes": ["Sites are numbered by element in the order of the structure's list, and are given only where an element's atoms differ by 0.05 e or more.", "A Bader charge is not an oxidation state: in a salt it's usually smaller, and in an alloy it also counts how the atoms share the space.", "Our own script averages the atoms' charges, and gives any maximum of the density on a bond between two like atoms of a non-metal or metalloid to those atoms.", "Electrons between the atoms, as in an electride, count as an atom's unless the density has a maximum there.", "The values leave out spin–orbit coupling.", "The remaining notes are on the crystal's structure and ground state.", "r²SCAN binds trivalent Yb too weakly, by about 0.6 eV for each Yb atom beyond its usual error, and divalent YbCl₂ by 0.4, in our tests against measurement. It also puts Yb's filled 4f levels too high, which narrows the gap of a compound of divalent Yb or closes it.", "r²SCAN can give a metal moments that are too large, or that the real one lacks, and can choose the wrong order."], "caution": "The crystal's structure or ground state is in some doubt; see the notes after the results.", "values": {"mean_charges_e": {"Yb": 1.95, "As": 1.63, "O": -1.3}, "charges_of_unlike_sites_e": {"Yb1": 1.96, "Yb2": 1.88, "Yb3": 1.95, "Yb4": 2.02, "As1": 1.19, "As2": 1.71, "As3": 2.77, "As4": 0.85, "O1": -1.33, "O2": -1.28, "O3": -1.31, "O4": -1.29, "O5": -1.3, "O6": -1.29, "O7": -1.34, "O8": -1.33, "O9": -1.32, "O10": -1.29, "O11": -1.26}, "mean_basin_volumes_Å3": {"Yb": 14.1, "As": 15.3, "O": 14.0}}, "structure": {"cell": {"a": 5.504, "b": 6.176, "c": 8.007, "alpha": 91.29, "beta": 91.89, "gamma": 93.81}, "sites": [["Yb", "1a", 0, 0, 0], ["Yb", "1a", 0.0243, 0.9943, 0.4929], ["Yb", "1a", 0.4584, 0.5474, 0.4976], ["Yb", "1a", 0.4901, 0.5117, 1.0254], ["As", "1a", 0.4613, 1.0505, 0.7492], ["As", "1a", 0.5244, 1.0188, 0.2546], ["As", "1a", 0.9641, 0.5117, 0.7502], ["As", "1a", 0.9392, 0.3908, 0.2723], ["O", "1a", 0.083, 0.6366, 0.5762], ["O", "1a", 0.1342, 0.6448, 0.9062], ["O", "1a", 0.2055, 0.9373, 0.2477], ["O", "1a", 0.2555, 0.4699, 0.2522], ["O", "1a", 0.3828, 0.2105, 0.5781], ["O", "1a", 0.3463, 0.189, 0.9211], ["O", "1a", 0.6326, 0.8654, 0.4262], ["O", "1a", 0.6372, 0.8511, 0.0937], ["O", "1a", 0.6739, 0.5878, 0.7618], ["O", "1a", 0.8483, 0.3226, 0.0608], ["O", "1a", 0.9403, 0.2396, 0.7172]], "relaxed_in": "r²SCAN", "starting_structure": "a calculated one from the Open Quantum Materials Database"}, "ground_state": {"method": "r²SCAN", "program": "our DFT code", "energy_above_hull_meV_per_atom": 201, "magnetic_order": "antiferromagnetic", "kind_of_order_is_decided_in_this_method": false}, "notes_on_the_results": {"notes": ["The remaining notes are on the crystal's structure and ground state.", "The crystal's relaxation moved far from the starting structure.", "The magnetic order is undecided, since the lowest states are too close to rank with confidence.", "With an open 4f shell on Yb, the crystal may really have a gap: in our tests r²SCAN left none in NaYbS₂, to which HSE06 gave 2.2 eV."]}, "run_times": {"this_property": ["Our DFT code, r²SCAN single point with Bader charges, with its SCF unconverged (38 atoms, 192 k-points, spin-polarised): 22 min on 16 vCPUs (AMD EPYC).", "Our DFT code, r²SCAN single point with Bader charges (38 atoms, 192 k-points, spin-polarised): 2.6 h on 32 vCPUs (Intel Xeon).", "Together these used 90 vCPU-hours."]}}